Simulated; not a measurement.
{"formula": "CoIn2SnO6", "space_group": "R3", "property": "dielectric response", "method": {"name": "r²SCAN+U (U = 2.3 eV on Co) finite displacements for the vibrations and the Born charges, by forces and Berry phases, and HSE06 perturbation theory for the electronic permittivity, at 0 K, in its magnetic order and averaged over that order's domains", "program": "dft", "known_error": "In our tests of this method on magnetic insulators in which HSE06 gave a value, most of them with a U, the electronic permittivity was typically 5% from the measured one (12 crystals, whose mean errors reached 10%), and the static one typically 7% (15, many measured at room temperature, whose mean errors reached 21%)."}, "notes": ["Perturbation theory here doesn't take r²SCAN with spin, so the electronic permittivity is HSE06's, on the same structure.", "The indices and the reflectance, at normal incidence, hold well below the gap and above the vibrations, and the polarisability is by Clausius and Mossotti's relation. A single permittivity is a mean over directions, and the single index and the reflectance follow from the mean electronic permittivity. The principal indices are listed lowest first, and the birefringence is their spread.", "Tensors have x along a and y in the plane of a and b, and a Born tensor is that of the atom at its site's listed position, with a row for each direction of the field. An element's sites are numbered in the structure's order.", "The listed frequencies are harmonic, at Γ and transverse, with each degenerate set given once. Stability away from Γ wasn't calculated.", "The static permittivity is for a cell that keeps its shape, so it leaves out any part from a piezoelectric strain.", "The values leave out spin–orbit coupling.", "The remaining notes are on the crystal's structure and ground state.", "In our tests on oxides, the gap in r²SCAN with a U missed measured ones by 0.5 eV on average, and was about as often too wide as too narrow.", "r²SCAN+U can choose the wrong magnetic order, or give one to a crystal that really has none."], "caution": "Some of these results are doubtful; see the notes after them.", "structure": {"cell": {"a": 5.403, "c": 14.301}, "sites": [["Co", "3a", 0, 0, 0], ["In", "3a", 0, 0, 0.2167], ["In", "3a", 0, 0, 0.718], ["Sn", "3a", 0, 0, 0.5067], ["O", "9b", 0.012, 0.7123, 0.6056], ["O", "9b", 0.0205, 0.3131, 0.1075]], "relaxed_in": "r²SCAN+U (U = 2.3 eV on Co)", "starting_structure": "a calculated one from the Alexandria database"}, "values": {"static_permittivity": 11.7, "electronic_permittivity": 4.16, "ionic_permittivity": 7.59, "refractive_index": 2.04, "principal_refractive_indices": [2.002, 2.058, 2.058], "birefringence": 0.056, "reflectance_below_the_gap": 0.117, "electronic_polarisability_Å3_per_formula_unit": 14.8, "static_permittivity_tensor": [[10.5, 0, 0], [0, 10.5, 0], [0, 0, 14.3]], "electronic_permittivity_tensor": [[4.23, 0, 0], [0, 4.23, 0], [0, 0, 4.01]], "born_charges_e": [{"site": "Co", "mean": 2.32, "tensor": [[2.3, 0.05, 0], [-0.05, 2.3, 0], [0, 0, 2.34]]}, {"site": "In1", "mean": 3.33, "tensor": [[3.46, -0.13, 0], [0.13, 3.46, 0], [0, 0, 3.07]]}, {"site": "In2", "mean": 3.41, "tensor": [[3.37, -0.01, 0], [0.01, 3.37, 0], [0, 0, 3.48]]}, {"site": "Sn", "mean": 4.02, "tensor": [[4.07, 0.13, 0], [-0.13, 4.07, 0], [0, 0, 3.91]]}, {"site": "O1", "mean": -2.17, "tensor": [[-2.08, 0.15, -0.35], [0.19, -2.27, -0.08], [-0.41, -0.18, -2.15]]}, {"site": "O2", "mean": -2.19, "tensor": [[-2.13, -0.02, -0.4], [-0.03, -2.31, -0.22], [-0.5, -0.31, -2.12]]}], "infrared_active_frequencies_cm-1": [129, 173, 174, 199, 227, 235, 271, 299, 314, 390, 395, 443, 473, 500, 511, 578, 601, 631], "permittivity_that_each_adds": [0.18, 0.0, 0.01, 0.05, 1.65, 0.17, 0.22, 1.1, 1.44, 0.0, 0.37, 1.69, 0.32, 0.19, 0.15, 0.0, 0.05, 0.01], "other_optical_frequencies_cm-1": [], "highest_polar_longitudinal_frequency_cm-1": 651}, "ground_state": {"method": "r²SCAN+U", "program": "dft", "energy_above_hull_meV_per_atom": 26, "magnetic_order": "antiferromagnetic"}, "notes_on_the_results": {"notes": ["Of the 7.59 that the ions add to the mean permittivity, 1.69 comes from the vibration at 443 cm⁻¹ (kinetic energy 90% O), 1.65 from that at 227 cm⁻¹ (39% In, 32% O and 21% Co) and 1.44 from that at 314 cm⁻¹ (89% O). The lowest vibration that adds 0.1 or more is at 129 cm⁻¹ (60% In, 19% Sn and 18% Co), and adds 0.18. The polar vibrations' mean frequency, weighted by what each adds and taken over inverse squares, is 288 cm⁻¹.", "The lowest optical vibration's kinetic energy is 60% In, 19% Sn and 18% Co, and the highest one's 99% O.", "Where the gap without exact exchange is narrow or closed, as it is here, HSE06's electronic permittivity can be far off.", "For comparison, the crystal was relaxed again and calculated wholly in PBEsol, with a U of 3.32 eV on Co. Its volume there is 0.3% smaller. Its gap on the k-mesh is then 0.82 eV. That gives a mean electronic permittivity of 5.12 and a static one of 13.1, with the lowest vibration at 124 cm⁻¹. That relaxation, and any run in PBEsol with phonons or Berry phases, count in this record's times, but not in its values."]}, "run_times": {"this_property": ["r²SCAN+U finite-difference Γ-point phonons with their ground state (20 atoms, 90 k-points, spin-polarised): 25 min on 16 vCPUs (AMD EPYC).", "r²SCAN+U single point with Berry-phase polarisation, 61 runs (20 atoms, 245 k-points, spin-polarised): 33 s to 3.2 min each on 16 vCPUs, summing to 67 min.", "HSE06 single point (20 atoms, 36 k-points, spin-polarised): 11 min on 16 vCPUs (AMD EPYC).", "HSE06 DFPT permittivity and Born charges with their ground state (20 atoms, 36 k-points, further k-points of its own for the field's response, spin-polarised): 22 min on 32 vCPUs (Intel Xeon).", "PBEsol+U single point, 4 runs (20 atoms, spin-polarised): from 18 s (24 k-points, light settings) to 31 s (36 k-points) on 4 vCPUs (Intel Xeon), summing to 93 s.", "PBEsol+U single point, 2 runs (20 atoms, spin-polarised): 17 s (168 k-points) and 26 s (192 k-points) on 16 vCPUs (AMD EPYC).", "PBEsol+U search for the lowest filling of the orbitals, 2 runs (20 atoms, 12 k-points, spin-polarised, light settings): 7 to 23 s each on 4 vCPUs.", "PBEsol+U relaxation (20 atoms, 80 k-points, spin-polarised, 6 steps): 25 s on 16 vCPUs (AMD EPYC).", "PBEsol+U single point with band energies, 2 runs (20 atoms, 168 k-points, spin-polarised): 19 s (bands at 7 k-points) and 2.2 min (bands at 274 k-points) on 16 vCPUs.", "PBEsol+U DFPT Γ-point phonons, permittivity and Born charges with their ground state (20 atoms, 90 k-points, 720-point k-mesh for the field's response in a reduced basis, spin-polarised): 62 min on 32 vCPUs (Intel Xeon).", "Together these used 73 vCPU-hours."]}}